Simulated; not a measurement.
{"material": "amorphous Sb₂₅Si₆Te₆₉", "family": "selector and phase-change alloys", "design": {"base": "Te", "second": "Sb", "second_percent": 25, "third": "Si", "third_percent": 6, "fourth": null, "fourth_percent": 0}, "nominal_atomic_percent": {"Sb": 25.0, "Si": 6.0, "Te": 69.0}, "method": "One cell of this glass, which learned potentials quenched from the melt and DFT then relaxed. One cell's values scatter about the glass's. The melts were cooled under a load, which was chosen to bring six trial glasses near their measured densities. So fast a quench leaves more disorder than a real glass has, and the composition may really crystallise or unmix. The cells were relaxed in r²SCAN+rVV10 at one k-point, without spin, first by VASP and then more tightly by our DFT code, which moved this cell's atoms by up to 0.05 Å. The density, the neighbours, the spectrum and HSE06's levels are our DFT code's, of the cells as it left them. The moduli, the formation energy and any dielectric constant are VASP's, of the cells as VASP had left them. A cell counts as relaxed if no force is over 0.15 eV/Å. A learned potential proposes how the ions follow a strain or a field, and directions in which it slides are pinned. That can leave one cell's modulus a fifth too high. The moduli are Voigt's averages, an upper bound. Neighbours are counted within 0.4 Å of the sum of their covalent radii but not across four-membered rings, and their means are over the atoms. The mean bond length averages each kind of bond's median. The formation energy is from the elements' crystals and molecules, whose runs had their own cutoff and k-meshes, with no correction. The electrons' responses are plain r²SCAN's. The spectrum is our DFT code's, of independent electrons on a 2×2×2 mesh, with the empty bands raised by HSE06's shift. Tauc's line is fitted where α is 100,000 to 400,000 per cm. The index is at 1550 nm, from that spectrum alone. The index leaves out the defects' absorption, below the Tauc gap or under 0.25 eV in r²SCAN. From that cut up to the foot of the range of Tauc's fit, or to 0.2 eV above the cut if that is higher, ε₂ is capped by a curve of Tauc's form, (1 − cut/E)², which is scaled to meet the spectrum there, so that ε₂ falls to zero with no step. That shape is a choice. The cut, and the share of ε₂ that the cap keeps, are the whole glass's. A nearly gapless cell's index can be a fifth from the others'. In plain r²SCAN this cell's gap is 0.32 eV at Γ, but 0.09 eV on the spectrum's mesh, so a gap at Γ overstates its band gap.", "check_against_measurements": {"summary": "Against measurements on chalcogenide films and glasses, this method's mean error, and its root-mean-square error in a change, were: density 3% low and 4% (32 cases, and 1 with no value); Young's modulus 14% low and 20% (32 cases); index 7% high and 11% (18 cases); dielectric constant κ 4% high and 24% (8 cases, and 2 with no value); Tauc gap 22% low and 29% (27 cases). Over amorphous materials of all sorts, they were 1% high and 2% for 50 bond lengths, and 1% high and 13% for 53 coordination numbers. Between like materials the Tauc gap did no better than predicting no change. There were too few cases to judge dielectric constant κ. No formation energy or thermal conductivity was compared. The check didn't have the cap on the spectrum, or our DFT code's relaxation, spectra and levels, so the errors with those are untested.", "properties": {"density": {"bar": "met", "least_change_taken_as_resolved": "10%"}, "Young's modulus": {"bar": "missed, with an error in a change of 20%, against a bar of 13% and 44% for predicting no change", "least_change_taken_as_resolved": "22%"}, "refractive index": {"bar": "missed, with an error in a change of 11%, against a bar of 3.5% and 22% for predicting no change", "least_change_taken_as_resolved": "13%"}, "mean bond length": {"bar": "missed, with an error in a change of 2.7% among films, against a bar of 2% and 22% for predicting no change", "least_change_taken_as_resolved": "4%"}, "mean coordination number": {"bar": "missed, with an error in a change of 13% (15% among films), against a bar of 10% and 69% for predicting no change", "least_change_taken_as_resolved": "17%"}}, "failed": {"Tauc gap, between like materials": "an error in a change of 29%, against a bar of 9% and 24% for predicting no change"}}, "atoms_in_the_cell": {"Sb": 26, "Si": 6, "Te": 71}, "density_g_per_cm3": 5.595, "youngs_modulus_gpa": null, "mean_coordination": 2.583, "mean_bond_length_angstrom": 2.811, "formation_energy_ev_per_atom": 0.018, "refractive_index": 4.293, "tauc_gap_ev": 0.833, "bulk_modulus_gpa": null, "shear_modulus_gpa": null, "hse06_gap_between_levels_at_gamma_ev": 0.449, "failures": ["It gave no response to a field. As VASP had left it, its gap in r²SCAN is under 0.25 eV, which is too narrow for a finite field."], "structure_from_the_learned_potential": {"cubic_cell_side_angstrom": 15.199, "positions_angstrom": {"Sb": [[1.211, 9.793, 6.286], [2.29, 10.049, 14.442], [14.878, 5.953, 7.064], [2.676, 12.604, 11.493], [13.384, 13.67, 2.182], [4.61, 7.621, 9.275], [1.165, 14.346, 5.188], [7.701, 5.327, 4.335], [2.836, 3.464, 0.27], [14.693, 6.061, 14.526], [1.593, 6.131, 3.412], [13.5, 8.818, 14.915], [4.319, 3.839, 7.535], [12.657, 1.018, 5.389], [2.074, 1.757, 11.354], [12.341, 9.034, 6.293], [8.523, 6.988, 8.028], [8.893, 14.438, 3.912], [5.758, 12.987, 0.908], [13.432, 12.797, 13.195], [4.694, 14.555, 8.207], [6.462, 10.904, 4.346], [9.933, 10.629, 12.993], [9.995, 6.723, 14.852], [6.735, 12.066, 10.299], [11.819, 4.061, 8.215]], "Si": [[14.321, 4.508, 11.119], [3.839, 3.309, 3.862], [2.244, 6.887, 12.008], [3.198, 10.314, 2.632], [9.317, 8.583, 4.241], [9.529, 2.526, 2.395]], "Te": [[12.677, 7.165, 8.453], [9.03, 0.47, 10.704], [15.054, 11.983, 4.444], [2.353, 6.655, 14.518], [14.466, 8.1, 4.685], [8.262, 5.254, 12.521], [11.977, 4.229, 14.612], [3.223, 1.036, 13.848], [5.207, 10.615, 8.144], [8.333, 13.647, 6.964], [7.086, 0.984, 8.322], [6.399, 0.586, 1.549], [2.797, 1.37, 7.784], [8.425, 9.127, 14.797], [5.752, 2.675, 5.339], [12.781, 0.658, 0.38], [15.135, 14.386, 14.832], [7.359, 7.834, 2.876], [10.3, 6.454, 5.111], [7.804, 4.177, 1.652], [3.391, 1.378, 2.314], [4.713, 14.549, 11.081], [12.816, 10.857, 9.984], [1.69, 3.851, 5.141], [15.078, 4.622, 1.824], [4.819, 9.586, 0.884], [3.21, 9.134, 11.401], [12.912, 3.954, 5.466], [5.103, 3.585, 13.851], [11.109, 9.837, 2.942], [11.481, 13.346, 4.433], [9.369, 2.082, 4.84], [0.055, 3.034, 12.931], [14.627, 0.107, 7.177], [11.783, 11.735, 0.042], [0.852, 10.133, 1.681], [9.338, 0.287, 1.125], [3.511, 8.942, 4.721], [2.739, 12.884, 14.353], [7.798, 12.683, 13.282], [7.206, 7.609, 10.56], [2.704, 11.832, 8.137], [10.625, 12.489, 9.831], [13.752, 11.361, 7.347], [14.951, 6.979, 11.465], [14.909, 0.708, 3.276], [11.406, 0.514, 12.402], [8.956, 10.153, 10.03], [8.974, 4.228, 8.285], [11.769, 3.644, 2.214], [3.494, 5.2, 10.689], [11.694, 7.931, 12.899], [15.075, 10.513, 12.698], [12.78, 0.168, 9.983], [5.956, 3.215, 9.722], [11.97, 7.424, 1.834], [6.049, 6.7, 6.719], [9.145, 2.902, 13.851], [6.023, 13.548, 5.377], [11.049, 1.194, 8.017], [4.26, 5.374, 2.449], [8.683, 10.247, 6.021], [0.685, 14.485, 10.856], [7.291, 1.126, 12.74], [6.169, 6.236, 14.079], [8.097, 11.928, 2.238], [3.721, 12.801, 3.0], [15.126, 3.64, 8.918], [5.793, 10.783, 12.617], [11.836, 4.479, 11.252], [1.591, 7.774, 8.263]]}}, "structure_relaxed_by_dft": {"cubic_cell_side_angstrom": 15.437, "positions_angstrom": {"Sb": [[1.11, 10.01, 6.172], [2.222, 10.276, 14.543], [0.019, 5.998, 7.262], [2.88, 12.944, 11.582], [13.534, 14.097, 2.122], [4.551, 7.851, 9.545], [1.149, 14.37, 5.227], [7.354, 5.58, 4.261], [2.928, 3.418, 0.175], [14.949, 6.343, 14.85], [1.81, 6.304, 3.407], [13.667, 9.07, 15.215], [4.341, 3.775, 7.589], [12.85, 0.749, 5.656], [2.204, 1.752, 11.618], [12.493, 8.627, 6.161], [8.261, 7.021, 8.273], [9.052, 14.672, 4.0], [5.909, 13.29, 0.906], [13.179, 13.245, 13.191], [4.713, 14.668, 8.333], [6.592, 11.088, 4.256], [9.995, 10.85, 13.377], [10.107, 6.94, 15.276], [6.91, 12.186, 10.302], [11.738, 4.156, 8.085]], "Si": [[14.844, 4.576, 11.115], [4.013, 3.352, 3.888], [2.224, 7.12, 12.243], [3.263, 10.683, 2.59], [9.326, 8.587, 4.33], [9.705, 2.608, 2.664]], "Te": [[13.055, 6.98, 8.476], [9.312, 0.398, 10.874], [15.221, 12.099, 4.194], [2.309, 6.924, 14.767], [14.822, 8.152, 4.646], [8.35, 5.377, 12.741], [12.232, 4.437, 15.277], [3.328, 1.001, 14.099], [5.237, 10.809, 8.283], [8.398, 13.737, 7.178], [7.397, 0.71, 8.403], [6.482, 0.665, 1.615], [2.844, 1.239, 7.841], [8.513, 9.337, 15.174], [5.864, 2.662, 5.439], [13.148, 1.012, 0.492], [15.027, 14.69, 14.825], [7.414, 8.045, 2.79], [10.003, 6.325, 5.238], [8.01, 4.232, 1.786], [3.508, 1.45, 2.305], [4.891, 14.886, 11.196], [13.249, 10.959, 9.853], [1.853, 3.978, 5.1], [15.396, 4.908, 1.855], [4.806, 9.87, 0.805], [3.101, 9.443, 11.696], [13.542, 3.695, 5.994], [5.25, 3.644, 14.121], [11.204, 9.787, 3.098], [11.648, 13.57, 4.429], [9.592, 2.048, 5.088], [0.117, 3.102, 13.038], [14.695, 14.761, 7.309], [11.55, 12.446, 15.336], [0.898, 10.658, 1.662], [9.438, 0.403, 1.325], [3.503, 9.318, 4.723], [2.765, 13.049, 14.437], [7.863, 12.843, 13.526], [7.199, 7.861, 10.79], [2.823, 12.183, 8.269], [11.037, 12.544, 10.181], [13.436, 11.161, 7.102], [15.174, 7.077, 11.628], [15.144, 0.654, 3.469], [11.844, 0.47, 12.525], [9.149, 10.345, 10.2], [8.607, 4.206, 8.678], [12.01, 3.577, 2.513], [3.753, 5.522, 11.109], [11.855, 8.067, 13.294], [15.038, 10.514, 13.119], [13.263, 0.371, 10.06], [6.183, 3.361, 9.749], [11.995, 7.376, 1.989], [5.755, 6.71, 7.019], [9.404, 3.092, 14.003], [6.099, 13.593, 5.488], [11.275, 1.087, 8.22], [4.465, 5.443, 2.503], [8.574, 10.221, 6.12], [0.765, 14.793, 11.084], [7.677, 1.138, 12.98], [6.317, 6.253, 14.44], [8.288, 12.258, 2.209], [3.94, 13.124, 3.067], [0.625, 3.841, 9.072], [5.907, 11.033, 12.66], [12.353, 4.179, 10.917], [1.672, 8.099, 8.303]]}}, "structure_as_vasp_had_left_it": {"cubic_cell_side_angstrom": 15.442, "positions_angstrom": {"Sb": [[1.093, 10.022, 6.158], [2.233, 10.28, 14.55], [0.016, 6.016, 7.266], [2.858, 12.941, 11.578], [13.534, 14.092, 2.11], [4.537, 7.852, 9.54], [1.152, 14.392, 5.227], [7.366, 5.563, 4.274], [2.913, 3.42, 0.167], [14.957, 6.345, 14.867], [1.819, 6.311, 3.423], [13.676, 9.082, 15.228], [4.342, 3.784, 7.583], [12.844, 0.752, 5.641], [2.219, 1.761, 11.61], [12.488, 8.642, 6.165], [8.262, 7.029, 8.267], [9.04, 14.68, 3.999], [5.905, 13.286, 0.906], [13.181, 13.258, 13.18], [4.684, 14.666, 8.298], [6.598, 11.079, 4.262], [9.994, 10.842, 13.395], [10.112, 6.928, 15.275], [6.916, 12.198, 10.33], [11.739, 4.147, 8.093]], "Si": [[14.853, 4.582, 11.123], [4.007, 3.336, 3.89], [2.227, 7.122, 12.258], [3.271, 10.683, 2.597], [9.329, 8.584, 4.34], [9.711, 2.611, 2.652]], "Te": [[13.054, 6.993, 8.485], [9.316, 0.389, 10.87], [15.218, 12.115, 4.186], [2.32, 6.933, 14.785], [14.819, 8.154, 4.641], [8.346, 5.394, 12.742], [12.245, 4.442, 15.255], [3.354, 1.001, 14.088], [5.237, 10.817, 8.294], [8.406, 13.732, 7.198], [7.398, 0.709, 8.416], [6.477, 0.668, 1.619], [2.811, 1.243, 7.821], [8.509, 9.33, 15.203], [5.861, 2.642, 5.438], [13.165, 1.022, 0.489], [15.041, 14.688, 14.835], [7.41, 8.038, 2.806], [10.019, 6.324, 5.247], [8.025, 4.243, 1.77], [3.502, 1.439, 2.301], [4.892, 14.865, 11.173], [13.285, 10.966, 9.858], [1.855, 3.969, 5.114], [15.408, 4.907, 1.87], [4.823, 9.877, 0.815], [3.109, 9.444, 11.695], [13.558, 3.699, 6.004], [5.247, 3.65, 14.124], [11.197, 9.791, 3.095], [11.645, 13.579, 4.431], [9.596, 2.069, 5.082], [0.136, 3.106, 13.044], [14.679, 14.753, 7.3], [11.556, 12.453, 15.341], [0.906, 10.659, 1.664], [9.441, 0.399, 1.323], [3.505, 9.318, 4.732], [2.785, 13.06, 14.442], [7.854, 12.846, 13.544], [7.191, 7.865, 10.789], [2.819, 12.197, 8.269], [11.06, 12.542, 10.204], [13.437, 11.185, 7.1], [15.177, 7.083, 11.646], [15.139, 0.656, 3.458], [11.863, 0.469, 12.532], [9.162, 10.341, 10.22], [8.617, 4.214, 8.701], [12.019, 3.578, 2.497], [3.757, 5.523, 11.121], [11.859, 8.093, 13.296], [15.058, 10.507, 13.119], [13.282, 0.378, 10.054], [6.181, 3.361, 9.757], [11.999, 7.377, 1.988], [5.752, 6.695, 7.005], [9.403, 3.096, 13.995], [6.111, 13.595, 5.491], [11.277, 1.086, 8.22], [4.468, 5.428, 2.508], [8.584, 10.22, 6.136], [0.756, 14.811, 11.088], [7.674, 1.135, 12.976], [6.307, 6.27, 14.448], [8.298, 12.265, 2.215], [3.942, 13.123, 3.083], [0.634, 3.858, 9.079], [5.913, 11.01, 12.676], [12.361, 4.174, 10.929], [1.656, 8.135, 8.314]]}}, "notes_on_the_results": {"why_null": "Values of youngs_modulus_gpa, bulk_modulus_gpa and shear_modulus_gpa that aren't known to be sound are left out."}, "run_times": ["melt and quench on a learned NEP in LAMMPS, and an anneal on PET-MAD-S 1.6, 6 runs (97 to 103 atoms): 1,177 to 1,437 s each on 4 vCPUs (AMD EPYC).", "r²SCAN+rVV10 relaxation in our DFT code, 6 runs (97 to 103 atoms): 144 to 371 s each on 8 vCPUs (AMD EPYC, Intel Xeon).", "r²SCAN optical spectrum and HSE06 levels in our DFT code, 6 runs (97 to 103 atoms): 125 to 282 s each on 16 vCPUs (AMD EPYC)."]}